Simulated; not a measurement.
{"formula": "Ca2Ni4InSn3", "space_group": "P-4m2", "property": "Mössbauer parameters", "of": {"nucleus": "119Sn"}, "method": {"name": "r²SCAN", "program": "dft", "known_error": "In our tests its isomer shifts missed 27 measured ones by 0.12 mm/s on average, and its splittings were typically a quarter off, and too large for tin(II)."}, "notes": ["The parameters are for atoms at rest. Velocities are for the γ ray of 23.87 keV. The splitting has the sign of eQVzz, for the excited level's tabulated quadrupole moment Q of −132 mb (Stone, IAEA, INDC(NDS)-0833, 2021). A site's number counts its element's sites in the structure's order.", "The isomer shift is against CaSnO₃ or SnO₂, from the density at the nucleus by a straight line that is fitted to the measured shifts of 27 sites. How well it ranks similar crystals hasn't been tested.", "Spin–orbit coupling is left out, which can move the gradients at and beside In and Sn. In our tests it moved some heavy elements' by next to nothing, and Bi's in Bi₂Se₃ by over half."], "values": {"sites": {"Sn1": {"isomer_shift_mm_per_s": 1.73, "quadrupole_splitting_mm_per_s": 0.58, "Vzz_1e21_V_per_m2": -6.97, "asymmetry": 0, "Vzz_axis": "along c"}, "Sn2": {"isomer_shift_mm_per_s": 1.75, "quadrupole_splitting_mm_per_s": -0.04, "Vzz_1e21_V_per_m2": 0.48, "asymmetry": 0.06, "Vzz_axis": "at right angles to c"}}, "mean_isomer_shift_mm_per_s": 1.74}, "structure": {"cell": {"a": 4.409, "c": 10.14}, "sites": [["Ca", "2g", 0, 0.5, 0.239], ["Ni", "1a", 0, 0, 0], ["Ni", "1b", 0.5, 0.5, 0], ["Ni", "2g", 0, 0.5, 0.6318], ["In", "1c", 0.5, 0.5, 0.5], ["Sn", "1d", 0, 0, 0.5], ["Sn", "2g", 0, 0.5, 0.8777]], "relaxed_in": "r²SCAN", "starting_structure": "a calculated one from the Alexandria database"}, "ground_state": {"method": "r²SCAN", "program": "dft", "energy_above_hull_meV_per_atom": 32, "magnetic_order": "none"}, "notes_on_the_results": {"notes": ["At Sn2, a coarser mesh of k-points changes the quadrupole splitting by 0.01 mm/s.", "By Löwdin's projections, Sn1's valence shell holds 1.37 s and 2.99 p electrons, of which the p orbital along the axis of Vzz holds 1.11 electrons, and the two across it 0.94 each on average; Sn2's valence shell holds 1.47 s and 3.18 p electrons, of which the p orbital along the axis of Vzz holds 1.07 electrons, and the two across it 1.05 each on average. These counts move charge from anions to cations, so they compare only between sites with like neighbours, and to about 0.03 electron. In our tests an imbalance of under 0.2 electron followed the gradient poorly. In a few test crystals an s electron was worth about +3.6 mm/s of shift, and a p electron −0.4."]}, "run_times": {"this_property": ["r²SCAN single point with electric field gradients, 2 runs (10 atoms): 24 s (968 k-points) and 34 s (2,028 k-points) on 16 vCPUs (AMD EPYC).", "r²SCAN single point (10 atoms, 432 k-points): 64 s on 4 vCPUs (AMD EPYC).", "Together these used 20 vCPU-minutes."]}}